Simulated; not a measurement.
{"step": "SiI* → I* + Si*", "face": "C54-TiSi₂(131)", "about": "Part of a network of reactions for the thermal atomic layer deposition of TiSi2 on itself. The slab was cut from the crystal at rev-vdW-DF2's lattice (a = 4.805, b = 8.267, c = 8.541 Å), and is 7.5 Å thick, with its lowest 50% of atoms held and Si and Ti outermost. In rev-vdW-DF2 its surface energy is 10% above that of the lowest face that was tried, (111), at chemical potentials midway between those of the film's equilibria with its two neighbouring solids. In rev-vdW-DF2's tests of this slab with Cl, CO and an adatom, a finer k-mesh than the energies' moved an energy of adsorption by up to 0.01 eV (0.8%), a wider cell (where the site was the same) by 0.008 eV (0.5%), and more held layers by 0.01 eV (0.7%), where the percentages are of those energies' mean size. By rev-vdW-DF2's static energies this ending would take up more Si even at the film's Si-poor limit, so a lone fragment here binds to a face that would probably be partly covered. The film is taken to be this form of the crystal, though it may grow in another, or be amorphous.", "method": "Plane-wave PAW DFT in our DFT code. rev-vdW-DF2 made the structures and vibrations, from starts that learned potentials proposed, and r²SCAN+rVV10, optB88-vdW and RPBE are single points on those structures. optB88-vdW is close kin to rev-vdW-DF2, so their agreement shows little, and RPBE has no dispersion, so it binds large fragments too weakly. A star marks what is adsorbed. Each fragment is alone in its cell on a clean face, where a film that grows is crowded and rough. Energies are electronic, with no zero-point energy unless they say so. The slab is Ti24Si48, with its lowest 36 atoms held, in a cell of 1.11 nm² by 22.5 Å, with a dipole correction. Its k-mesh is 2×2 shifted for structures and 3×3 shifted for energies, which are extrapolated from a Gaussian smearing of 0.2 eV. Each energy had a search for lower electronic states. rev-vdW-DF2's also tested for a magnet, and the other methods have spin only where it found one. Wavenumbers are with the slab held still, so by the reduced mass the stretch of a bond to one of its atoms is too low, by up to about half where that atom is much the lighter. Reactants and products are each at their lowest found, and apart, from runs that aren't among those timed here. Atoms count as bonded within 1.22 times the sum of their covalent radii plus 0.1 Å, and hollows of different stacking aren't told apart.", "search": "The learned potential PET-MAD began 18 scans and 40 guesses with the bonds half made, and refined the lowest, which it also tried at 24 other places. Another learned potential climbed from 32 copies of the lowest tops. A second search began from a low pose of SiI* that DFT had relaxed. DFT tried 4 of the lowest paths, and a lower one may exist. Moves between sites and conformers are taken to be faster than the step. One calculator jumped between all these structures, which is the likely cause of any warning on its trajectory's energy.", "known_errors": ["Against 15 barriers of small molecules on Ru, Rh, Ir and NiAl, derived from measurements (three are those of functionals that match molecular beams, one of them RPBE), the mean absolute error was 0.41 eV (46% of the mean size) in rev-vdW-DF2, 0.50 (55%) in r²SCAN+rVV10, 0.35 (39%) in optB88-vdW and 0.16 (18%) in RPBE. On average rev-vdW-DF2 put the 7 from the gas 0.56 eV (77%) too low, the 5 splittings on the surface 0.29 eV (31%) too low and the 3 recombinations 0.28 eV (22%) too high. In rev-vdW-DF2, 29 differences between them of over 0.2 eV (0.87 on average) were 58% off, and 86% had the right sign. So rev-vdW-DF2 missed our pass mark (0.2 eV and 25%, with differences under 50% off and 85% right in sign). RPBE met it. Trends between faces are barely tested. No measured case had a halogen, a precursor or a large ligand, or was on Mo or a silicide.", "A random 162 steps were searched again on PET-MAD alone, about three times as hard and from another seed. In rev-vdW-DF2 its top was over 0.1 eV lower (about 14% of a typical barrier) in 24, and that much higher in 11. Only 10 of the lower ones were converged saddles that lead to the products, and those were at most 0.5 eV lower.", "As a test of the program alone, VASP made r²SCAN+rVV10 single points on the same structures for 1099 steps of smaller fragments without spin. Its barriers differed from our DFT code's by a mean 0.004 eV (0.6% of their mean size), and by at most 0.03."], "outcome": "In DFT a rough band between a minimum of the reactants and one of the products showed no saddle above both, so the top is the highest minimum on it.", "top_above_the_reactants_eV": {"rev-vdW-DF2": 0.0, "r²SCAN+rVV10": -0.01, "optB88-vdW": 0.0, "RPBE": 0.0, "range": "0.01 eV, of values near zero (0.01 eV without RPBE)"}, "reaction_energy_eV": {"rev-vdW-DF2": -0.51, "r²SCAN+rVV10": -0.52, "optB88-vdW": -0.56, "RPBE": -0.53, "range": "0.05 eV, 9% of their mean size (0.05 eV without RPBE)", "signs": "agree"}, "rates": {"about": "By transition-state theory, at kT/h over the highest in free energy of the top and the two sides, with no tunnelling, diffusion or count of equivalent paths. Where two fragments meet, a constant is per site, and is to be multiplied by both coverages. The adsorbate's atoms vibrate harmonically on a rigid slab, with imaginary modes and those under 50 cm⁻¹ raised to that, which understates the entropy of what is loosely bound.", "°C": [200, 300, 400], "forward": {"rev-vdW-DF2_zero_point_change_to_the_top_eV": 0.0, "rev-vdW-DF2_prefactor_over_the_top_at_300_°C_per_s": "1.2e+13", "log10_rate_constant_per_s": {"rev-vdW-DF2": [13.0, 13.1, 13.1], "r²SCAN+rVV10": [13.0, 13.1, 13.1], "optB88-vdW": [12.9, 13.0, 13.1], "RPBE": [13.0, 13.0, 13.1], "range": [0.1, 0.1, 0.0], "range_without_RPBE": [0.1, 0.1, 0.0]}}, "backward": {"rev-vdW-DF2_zero_point_change_to_the_top_eV": 0.0, "rev-vdW-DF2_prefactor_over_the_top_at_300_°C_per_s": "1.2e+13", "log10_rate_constant_per_s": {"rev-vdW-DF2": [7.5, 8.6, 9.3], "r²SCAN+rVV10": [7.4, 8.5, 9.2], "optB88-vdW": [7.0, 8.1, 8.9], "RPBE": [7.3, 8.3, 9.1], "range": [0.5, 0.5, 0.4], "range_without_RPBE": [0.5, 0.5, 0.4]}}}, "in_rev-vdW-DF2": {"apart": {"SiI*": "Si to 3 Si and 2 Ti; I to 1 Ti", "I*": "I to 1 Ti", "Si*": "Si to 3 Si and 2 Ti"}, "along_the_path": {"before": {"eV_against_the_top_on_the_structures_mesh": 0.0, "parting_Si1–I2_Å": 2.8, "bonded": "Si to 3 Si and 2 Ti; I to 1 Ti"}, "top": {"eV_against_the_top_on_the_structures_mesh": 0.0, "parting_Si1–I2_Å": 2.8, "bonded": "Si to 3 Si and 2 Ti; I to 1 Ti"}, "after": {"eV_against_the_top_on_the_structures_mesh": -0.33, "parting_Si1–I2_Å": 4.29, "bonded": "Si to 3 Si and 2 Ti; I to 2 Ti"}}, "at_the_top": {"bonds_to_the_slab_Å": {"Si1–Si(s)": [2.39, 2.41, 2.63], "Si1–Ti(s)": [2.66, 2.95], "I2–Ti(s)": [2.77]}, "own_bonds_Å": {"Si1–I2": 2.8}, "bader_charge_e": -0.5, "bader_charges_e": {"Si1": -0.1, "I2": -0.41}, "work_function_eV": {"clean": 4.38, "with_it": 4.65}, "d_band_centre_of_the_bonded_atoms_when_clean_eV": 0.95, "largest_move_of_a_slab_atom_Å": 0.14, "wavenumbers_cm-1": "27 35 106 189 246 285", "structure_Å": "Si1 0.00 0.00 1.19; I2 -1.18 -1.99 2.76; Si(s) 0.82 -1.22 -0.69; Si(s) -1.99 0.08 -0.54; Si(s) -0.33 2.01 -0.09; Ti(s) 2.24 0.81 0.00; Ti(s) -1.36 -2.34 0.01"}}, "notes": ["Another path has a saddle in rev-vdW-DF2, at +0.92 eV from this top."], "run_times": ["a search for a fragment's poses with the learned potential PET-MAD (74 atoms): 227 s on 16 vCPUs (Intel Xeon).", "a search for a step's saddles with the learned potential PET-MAD, 2 runs (74 atoms): 530 to 557 s each on 16 vCPUs (Intel Xeon).", "rev-vdW-DF2 search for a saddle and its ends in our DFT code, with the learned potential PET-MAD choosing the steps, 3 runs (74 atoms): 353 to 784 s each on 16 vCPUs (AMD EPYC, Intel Xeon).", "rev-vdW-DF2 relaxation of a slab in our DFT code (72 atoms): 31 s on 16 vCPUs (AMD EPYC).", "rev-vdW-DF2 single point on a slab in our DFT code, with a search for lower electronic states, 3 runs (72 to 74 atoms): 17 to 328 s each on 16 vCPUs (AMD EPYC, Intel Xeon).", "r²SCAN+rVV10 single point on a slab in our DFT code, with a search for lower electronic states, 2 runs (72 to 74 atoms): 97 to 129 s each on 16 vCPUs (AMD EPYC, Intel Xeon).", "optB88-vdW single point on a slab in our DFT code, with a search for lower electronic states, 2 runs (72 to 74 atoms): 41 to 63 s each on 16 vCPUs (AMD EPYC, Intel Xeon).", "RPBE single point on a slab in our DFT code, with a search for lower electronic states, 2 runs (72 to 74 atoms): 38 to 71 s each on 16 vCPUs (Intel Xeon).", "searches for saddles and their ends with a learned potential, and not DFT (74 atoms): 7 s on one shared H100.", "rev-vdW-DF2 force constants of an adsorbate by finite differences in our DFT code (74 atoms): 179 s on 16 vCPUs (Intel Xeon)."]}